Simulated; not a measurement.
{"formula": "VWC", "space_group": "P3m1", "property": "orbital make-up of the electronic states", "method": {"name": "r²SCAN, with Löwdin's projections of the states", "program": "our DFT code", "known_error": "In our tests on 61 crystals, our DFT code and VASP agreed within 0.05 eV on a centre and 1 point on a share nine times in ten, but another choice of orbitals often changes a share by 10 to 60% of itself, and typically moves a centre by 0.1 eV, or by 0.3 for an early metal's d and 0.7 for a metal's p."}, "notes": ["Our DFT code projects the states on free atoms' orbitals, made orthogonal by Löwdin's method, and our own script averages over energy, so counts and shares are approximate.", "A shell's centre is the mean energy of the middle 80% of its filled states, over all its element's atoms, and its marks are the means around their 10% and 90% points. Its count includes its share of the bonds, so a formally empty shell has one too.", "Energies are from the Fermi level, and states are counted down to −17 eV. A shell may have gaps between its marks, so its centre is a mean and needn't be a level. Weight in a distant band can pull a mark far out, and the centre too.", "Densities of states are of both spins, and are converged to about 5%, except beside narrow peaks and in dips. Those at the Fermi level are averaged over about 0.1 eV, so beside a steep edge they take in its tail.", "The rest of the states lies in shells that aren't named, such as most elements' outer s, or in no orbital, as between the atoms. Most metals' empty p shells aren't projected on, so their neighbours' counts and shares take in part of that weight.", "These states are calculated without spin–orbit coupling, which would split W 5d."], "structure": {"cell": {"a": 2.968, "c": 4.566}, "sites": [["V", "1a", 0, 0, 0], ["W", "1b", "1/3", "2/3", 0.4934], ["C", "1c", "2/3", "1/3", 0.7646]], "relaxed_in": "r²SCAN", "starting_structure": "a calculated one from the Alexandria database"}, "values": {"filled_shells": {"V 3d": {"electrons_per_atom": 3.8, "centre_eV": -2.71, "lower_mark_eV": -6.5, "upper_mark_eV": -0.6}, "W 5d": {"electrons_per_atom": 4.8, "centre_eV": -3.64, "lower_mark_eV": -8.2, "upper_mark_eV": -1.0}, "C 2p": {"electrons_per_atom": 3.3, "centre_eV": -5.48, "lower_mark_eV": -7.2, "upper_mark_eV": -3.1}}, "states_at_the_fermi_level_per_eV_per_atom": 0.45, "mean_states_per_eV_per_atom_in_ranges_from_the_fermi_level": {"−1.5 to 0 eV": 0.5, "−0.3 to 0 eV": 0.44, "0 to 0.3 eV": 0.47, "0 to 1.5 eV": 0.7}, "shares_at_the_fermi_level_percent": {"V 3d": 59, "W 5d": 35, "C 2p": 4, "the rest": 2}, "states_at_the_fermi_level_per_eV_per_atom_of_its_element": {"V 3d": 0.8, "W 5d": 0.48, "C 2p": 0.048}}, "ground_state": {"method": "r²SCAN", "program": "our DFT code", "energy_above_hull_meV_per_atom": 91, "magnetic_order": "none"}, "notes_on_the_results": {"notes": ["Within 1.5 eV of the Fermi level the density of states, per eV and atom and averaged over about 0.1 eV, is highest (1.06) at the upper end of that range. Within 1.5 eV of the Fermi level it is lowest (0.24) at −0.85 eV."]}, "run_times": {"this_property": ["Our DFT code, r²SCAN single point with density of states (3 atoms, 1,568 k-points, 9,375-point k-mesh for the density of states): 28 s on 4 vCPUs (AMD EPYC)."]}}